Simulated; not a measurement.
{"formula": "Rh2Ga", "space_group": "I4/mmm", "property": "orbital make-up of the electronic states", "method": {"name": "r²SCAN, with Löwdin's projections of the states", "program": "our DFT code", "known_error": "In our tests on 61 crystals, our DFT code and VASP agreed within 0.05 eV on a centre and 1 point on a share nine times in ten, but another choice of orbitals often changes a share by 10 to 60% of itself, and typically moves a centre by 0.1 eV, or by 0.3 for an early metal's d and 0.7 for a metal's p."}, "notes": ["Our DFT code projects the states on free atoms' orbitals, made orthogonal by Löwdin's method, and our own script averages over energy, so counts and shares are approximate.", "A shell's centre is the mean energy of the middle 80% of its filled states, over all its element's atoms, and its marks are the means around their 10% and 90% points. Its count includes its share of the bonds, so a formally empty shell has one too.", "Energies are from the Fermi level, and states are counted down to −12 eV, or −17 for Ga 4s and Ga 4p. A shell may have gaps between its marks, so its centre is a mean and needn't be a level. Weight in a distant band can pull a mark far out, and the centre too.", "Densities of states are of both spins, and are converged to about 5%, except beside narrow peaks and in dips. Those at the Fermi level are averaged over about 0.1 eV, so beside a steep edge they take in its tail.", "The rest of the states lies in shells that aren't named, such as most elements' outer s, or in no orbital, as between the atoms. Most metals' empty p shells aren't projected on, so their neighbours' counts and shares take in part of that weight."], "caution": "The crystal's structure or ground state is in some doubt; see the notes after the results.", "structure": {"cell": {"a": 2.876, "c": 9.937}, "sites": [["Rh", "4e", 0, 0, 0.3452], ["Ga", "2a", 0, 0, 0]], "relaxed_in": "r²SCAN", "starting_structure": "a calculated one from the Alexandria database"}, "values": {"filled_shells": {"Rh 4d": {"electrons_per_atom": 8.3, "centre_eV": -2.52, "lower_mark_eV": -4.8, "upper_mark_eV": -0.4}, "Ga 4s": {"electrons_per_atom": 1.0, "centre_eV": -7.67, "lower_mark_eV": -9.9, "upper_mark_eV": -3.5}, "Ga 4p": {"electrons_per_atom": 2.1, "centre_eV": -4.34, "lower_mark_eV": -8.1, "upper_mark_eV": -1.4}}, "states_at_the_fermi_level_per_eV_per_atom": 1.19, "mean_states_per_eV_per_atom_in_ranges_from_the_fermi_level": {"−1.5 to 0 eV": 1.01, "−0.3 to 0 eV": 1.49, "0 to 0.3 eV": 0.82, "0 to 1.5 eV": 0.47}, "shares_at_the_fermi_level_percent": {"Rh 4d": 93, "Ga 4p": 4, "Ga 4s": 1, "the rest": 3}, "states_at_the_fermi_level_per_eV_per_atom_of_its_element": {"Rh 4d": 1.67, "Ga 4s": 0.021, "Ga 4p": 0.13}}, "ground_state": {"method": "r²SCAN", "program": "our DFT code", "energy_above_hull_meV_per_atom": 78, "magnetic_order": "none"}, "notes_on_the_results": {"notes": ["Within 1.5 eV of the Fermi level the density of states, per eV and atom and averaged over about 0.1 eV, is highest (1.57) at −0.20 eV. It stays above half of that from −0.97 to +0.18 eV. Within 1.5 eV of the Fermi level it is lowest (0.30) at +1.45 eV.", "The remaining notes are on the crystal's structure and ground state.", "The crystal lies 78 meV per atom above another structure of this formula, one from Alexandria in space group Pnma."]}, "run_times": {"this_property": ["Our DFT code, r²SCAN single point with density of states (3 atoms, 13×13×13 k-mesh, 24×24×24 k-mesh for the density of states): 48 s on 4 vCPUs (Intel Xeon)."]}}